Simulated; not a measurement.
{"formula": "PbBi2NiO6", "space_group": "R3", "property": "band gap", "method": {"name": "HSE06, without phonons or spin–orbit coupling, but for the values that name the coupling", "program": "dft", "known_error": "In our tests on 44 magnetic insulators of 3d metals, HSE06 missed the measured gap, mostly an edge of absorption, by 0.7 eV on average, and was usually too wide."}, "notes": ["Whether the gap is direct is judged in the zone of the magnetic cell, which is twice as large as the crystal's primitive cell and folds its bands.", "Excitations within a partly filled d shell can absorb light far below this gap.", "That is with the moments along c, and is only an estimate, since a magnet's band edges may be other states in the two methods.", "The remaining notes are on the crystal's structure and ground state.", "r²SCAN+U can choose the wrong magnetic order, or give one to a crystal that really has none."], "values": {"band_gap_eV": 3.01, "gap_type": "indirect", "least_direct_gap_eV": 3.08, "band_gap_with_spin_orbit_eV": 2.99, "sizes_of_the_largest_moments_within_atomic_spheres_μB": {"Ni": 1.72}}, "structure": {"cell": {"a": 5.798, "c": 14.349}, "sites": [["Pb", "3a", 0, 0, 0], ["Bi", "3a", 0, 0, 0.2188], ["Bi", "3a", 0, 0, 0.7218], ["Ni", "3a", 0, 0, 0.5041], ["O", "9b", 0.0263, 0.6031, 0.7751], ["O", "9b", 0.0388, 0.4319, 0.2713]], "relaxed_in": "r²SCAN+U (U = 2.4 eV on Ni)", "starting_structure": "a calculated one from the Alexandria database"}, "ground_state": {"method": "r²SCAN+U", "program": "dft", "energy_above_hull_meV_per_atom": 51, "band_gap_eV": 2.23, "band_gap_with_spin_orbit_eV": 2.21, "magnetic_order": "antiferromagnetic"}, "notes_on_the_results": {"notes": ["The gap with spin–orbit coupling is HSE06's, less the 0.02 eV that the coupling takes from the gap in r²SCAN+U on this structure."]}, "run_times": {"this_property": ["HSE06 single point with band energies (20 atoms, 24 k-points, bands at 7 k-points, spin-polarised): 56 s on 16 vCPUs (AMD EPYC)."]}}